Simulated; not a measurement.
{"material": "I4₁/amd Mo₂N(001) on I4₁md TaP(001)", "family": "joints between two conductors", "design": {"substrate": "TaP", "film": "Mo2N", "fit": 1}, "method": "One abrupt interface between two stoichiometric slabs in vacuum, at 0 K, with the film strained to the substrate. Indices are on the axes of each space group's standard setting. Each crystal was relaxed beforehand in r²SCAN+rVV10 in VASP. The learned potential PET-MAD ranked its faces and endings, and with D3 chose the arrangement, and but for magnetic metals and some other magnets set the film's thinning and inner displacements and each slab's far face, which DFT holds as they are. On earlier builds of our DFT code (PAW, 480 eV, dipole correction), r²SCAN+rVV10 first relaxed up to 6 Å on each side of the interface, and the same atoms of each slab alone, for up to three pairs of endings. The reported pair is the one that then had the highest work of separation less the cost of its two cuts, which is the potential's less what the bare slabs gain in DFT. The (001) of TaP is cut with its metal outermost. Wherever its bare slab's outer plane isn't yet wholly of P, the method starts that slab again with its outer bilayer slid and turned over, so that each Ta lies over an atom of P in the next bilayer, and each P over one of Ta. The film is then joined to the substrate again. PET-MAD, with D3, tries 48 placings of the two relaxed slabs as rigid bodies, and r²SCAN+rVV10 relaxes the best. That cell ends 0.12 J/m² above the first, so the first is reported. In the reported joined cell, TaP's outer plane is still wholly of Ta. The other bare slab is the search's own, and may not be its lowest.", "check_against_measurements": {"summary": "The works were compared with published values for 30 pairs. The 6 pairs of solid elements, whose values rest on estimated surface energies, were 0.27 J/m² off (root mean square), but the 24 of a metal on a carbide, nitride or boride, mostly measured as liquid drops and then raised by 28% (the median by which the solid metals' calculated surface energies exceed their liquids' measured surface tensions), were 1.3 J/m² too high on average, and their differences hardly beat predicting none (1.15 against 1.26 J/m²). The work functions of 41 faces, nearly all of elements, were 0.31 eV off, and 0.11 eV too low on average. Works between other compounds, and the distance, are unchecked. About a fifth of the library was added after this comparison: most of its magnets, ordered alloys and semimetals, every crystal of over 24 atoms, and those with Pr, Nd or a noble gas.", "properties": {"work of separation": {"bar": "missed, with an error in a change of 1.18 J/m², against a bar of 0.45 and 1.44 for predicting no change", "least_change_taken_as_resolved": "1.45 J/m²"}, "contact potential": {"bar": "missed, with an error in a change of 0.41 eV, against a bar of 0.30 and 0.82 for predicting no change", "least_change_taken_as_resolved": "0.45 eV"}}}, "warnings": ["Nothing tests how far the two crystals would react in time, or whether this interface could be grown. Other faces, endings or oxygen contents can give very different values."], "caution": "Some of these results are doubtful; see the notes after them.", "substrate": {"formula": "TaP", "space_group": "I4_1md", "lattice_lengths_A": [3.318, 3.318, 11.35], "face": "(001)", "cells_in_the_ending": 1, "outer_planes_before_relaxing": "Ta, P at 0.9 Å, Ta at 2.8 Å", "on_the_relaxed_bare_face": "each element's outermost atom lies at a depth of 0.0 Å for P and 0.9 Å for Ta", "bare_work_function_eV": 4.45}, "film": {"formula": "Mo2N", "space_group": "I4_1/amd", "lattice_lengths_A": [4.255, 4.255, 7.913], "face": "(001)", "cells_in_the_ending": 1, "outer_planes_before_relaxing": "Mo₂N, Mo₂N at 2.1 Å", "on_the_relaxed_bare_face": "each element's outermost atom lies at a depth of 0.0 Å for N and 0.3 Å for Mo", "note": "The lattice lengths are the unstrained crystal's, and the bare levels the strained film's.", "bare_work_function_eV": 3.74}, "fit": "5 cells of Mo₂N(001) on 8 of TaP(001), with [2-10] along [1-10], in 88.1 Å² and 170 atoms; the film is strained by −1.4% and −1.4% in the plane and +3.3% along its normal", "values": {"work_of_separation_J_per_m2": 2.44, "shortest_distance_across_A": null, "contact_potential_eV": -0.71}, "standard_errors": {}, "definitions": {"work_of_separation_J_per_m2": "The energy to part the interface into two relaxed slabs, with the film still strained.", "shortest_distance_across_A": "The shortest distance between an atom of the substrate and one of the film.", "contact_potential_eV": "The film's work function less the substrate's, on the bare faces that join."}, "search": ["the learned potential PET-MAD, with D3's dispersion, relaxed 32 placings, and has a work of separation of 4.31 J/m² for this one, against its own bare slabs", "TaP ends, before relaxing and in one cell of its face, in Ta, P at 0.9 Å, Ta at 2.8 Å", "Mo₂N ends, before relaxing and in one cell of its face, in Mo₂N, Mo₂N at 2.1 Å"], "other_endings": [], "bonding": null, "structure": {"cell_A": [[6.635, 6.635, 0.0], [-6.635, 6.635, 0.0], [0.0, 0.0, 38.4]], "symbols": "P Ta P Ta P Ta P Ta P Ta P Ta P Ta P Ta P Ta P Ta P Ta P Ta P Ta P Ta P Ta P Ta P Ta P Ta P Ta P Ta P Ta P Ta P Ta P Ta P Ta P Ta P Ta P Ta P Ta P Ta P Ta P Ta P Ta P Ta P Ta P Ta P Ta P Ta P Ta P Ta Mo N Mo Mo N Mo Mo N Mo Mo N Mo Mo N Mo Mo N Mo Mo N Mo Mo N Mo Mo N Mo Mo N Mo Mo N Mo Mo N Mo Mo N Mo Mo N Mo Mo N Mo Mo N Mo Mo N Mo Mo N Mo Mo N Mo Mo N Mo Mo N Mo Mo N Mo Mo N Mo Mo N Mo Mo N Mo Mo N Mo Mo N Mo Mo N Mo Mo N Mo Mo N Mo", "substrate_atoms": 80, "positions_from_the_learned_potential_A": [[-1.66, 4.96, 6.74], [3.32, 9.94, 7.65], [-3.32, 4.97, 9.59], [-1.66, 3.31, 10.56], [-3.32, 3.32, 12.43], [-1.66, 4.98, 13.38], [-1.66, 3.32, 15.27], [-3.33, 4.98, 16.18], [-1.7, 5.01, 18.09], [0.03, 6.66, 18.98], [-1.66, 8.28, 6.74], [-3.31, 6.62, 7.65], [-3.32, 8.28, 9.59], [-1.66, 6.63, 10.56], [-3.32, 6.64, 12.43], [-1.66, 8.29, 13.38], [-1.67, 6.64, 15.26], [-3.33, 8.3, 16.19], [-1.66, 8.24, 18.07], [-0.11, 10.01, 18.95], [-4.97, 8.28, 6.74], [0.01, 13.26, 7.65], [0.0, 1.65, 9.59], [-4.98, 6.63, 10.56], [0.0, 0.0, 12.43], [-4.98, 8.29, 13.38], [-4.98, 6.65, 15.26], [-0.01, 1.66, 16.21], [1.66, 1.71, 18.13], [-3.25, 9.98, 18.94], [1.66, 4.96, 6.74], [0.01, 3.3, 7.65], [0.0, 4.97, 9.59], [1.66, 3.31, 10.56], [0.0, 3.32, 12.43], [1.66, 4.98, 13.38], [1.64, 3.31, 15.27], [-0.01, 4.98, 16.2], [1.65, 4.97, 18.11], [3.36, 6.59, 18.97], [1.66, 8.28, 6.74], [0.01, 6.62, 7.65], [0.0, 8.28, 9.59], [1.66, 6.63, 10.56], [0.0, 6.64, 12.43], [1.66, 8.29, 13.38], [1.65, 6.64, 15.26], [-0.0, 8.29, 16.18], [1.65, 8.27, 18.09], [3.25, 9.91, 18.97], [1.66, 11.6, 6.74], [0.01, 9.94, 7.65], [0.0, 11.6, 9.59], [1.66, 9.94, 10.56], [0.0, 9.95, 12.43], [-4.98, 4.98, 13.38], [1.66, 9.94, 15.26], [0.01, 11.62, 16.14], [1.64, 11.62, 18.07], [-3.33, 6.61, 19.03], [-1.66, 11.6, 6.74], [-3.31, 9.94, 7.65], [3.32, 4.97, 9.59], [-1.66, 9.94, 10.56], [-3.32, 9.95, 12.43], [4.98, 4.98, 13.38], [-1.67, 9.95, 15.26], [3.3, 4.98, 16.16], [4.99, 5.06, 17.97], [0.03, 0.05, 19.01], [4.98, 8.28, 6.74], [3.32, 6.62, 7.65], [3.32, 8.28, 9.59], [4.98, 6.63, 10.56], [3.32, 6.64, 12.43], [-1.66, 1.66, 13.38], [4.97, 6.65, 15.26], [3.32, 8.29, 16.2], [4.97, 8.29, 18.15], [-0.09, 3.38, 18.95], [-2.36, 6.23, 31.34], [-1.85, 8.27, 31.66], [-1.17, 3.61, 31.32], [-4.45, 6.92, 29.6], [-2.48, 6.25, 29.33], [-3.17, 4.27, 29.46], [-3.77, 8.91, 27.32], [-4.45, 6.92, 27.48], [-2.46, 6.26, 27.23], [-1.8, 8.24, 25.48], [-3.78, 8.9, 25.24], [-0.47, 5.59, 25.38], [-2.48, 6.27, 23.23], [-1.79, 8.23, 23.33], [-1.13, 3.55, 23.13], [-4.52, 6.88, 21.43], [-2.42, 6.35, 21.03], [-2.97, 4.39, 21.35], [1.62, 4.9, 31.34], [2.13, 6.94, 31.66], [-3.82, 8.92, 31.32], [-0.47, 5.59, 29.6], [1.5, 4.93, 29.33], [0.81, 2.95, 29.46], [0.21, 7.58, 27.32], [-0.47, 5.59, 27.48], [1.52, 4.93, 27.23], [2.18, 6.91, 25.52], [0.19, 7.59, 25.23], [3.51, 4.27, 25.38], [1.48, 4.94, 23.46], [2.2, 6.93, 23.47], [-3.8, 8.86, 23.14], [-0.39, 5.61, 21.41], [1.53, 4.92, 21.41], [0.92, 2.91, 21.37], [2.95, 8.88, 31.34], [-3.18, 4.29, 31.66], [4.14, 6.26, 31.32], [0.86, 9.58, 29.6], [2.83, 8.91, 29.33], [2.14, 6.93, 29.46], [1.54, 11.56, 27.32], [0.86, 9.57, 27.48], [2.85, 8.91, 27.23], [-3.13, 4.27, 25.5], [1.52, 11.56, 25.22], [4.84, 8.25, 25.38], [2.96, 8.85, 23.16], [-3.13, 4.24, 23.42], [4.2, 6.32, 23.14], [0.95, 9.58, 21.42], [2.86, 9.0, 21.02], [2.17, 6.95, 21.37], [0.29, 0.92, 31.34], [0.8, 2.96, 31.66], [1.49, 11.57, 31.32], [4.84, 8.25, 29.6], [0.18, 0.94, 29.33], [-0.51, 12.24, 29.46], [-1.12, 3.6, 27.32], [4.84, 8.24, 27.48], [0.19, 0.95, 27.23], [0.86, 2.94, 25.52], [-1.14, 3.6, 25.24], [-4.43, 6.91, 25.39], [0.09, 1.0, 23.18], [0.84, 2.92, 23.48], [1.52, 11.55, 23.09], [4.87, 8.26, 21.06], [0.19, 0.78, 21.07], [-0.62, 11.95, 21.29], [-1.03, 10.21, 31.34], [-0.53, 12.25, 31.66], [0.16, 7.59, 31.32], [3.52, 4.27, 29.6], [-1.15, 10.23, 29.33], [-1.84, 8.26, 29.46], [4.19, 6.25, 27.32], [3.51, 4.26, 27.48], [-1.13, 10.24, 27.23], [-0.46, 12.23, 25.48], [4.18, 6.25, 25.23], [0.83, 9.59, 25.4], [-1.11, 10.21, 23.34], [-0.46, 12.24, 23.36], [0.22, 7.64, 23.12], [3.46, 4.3, 21.46], [-1.6, 10.28, 20.37], [-1.71, 8.35, 21.22]], "relaxed_positions_A": [[-1.66, 4.96, 6.74], [3.32, 9.94, 7.65], [-3.32, 4.97, 9.59], [-1.66, 3.31, 10.56], [-3.32, 3.32, 12.43], [-1.66, 4.98, 13.38], [-1.65, 3.32, 15.28], [-3.32, 4.98, 16.22], [-1.7, 5.02, 18.13], [0.06, 6.66, 19.02], [-1.66, 8.28, 6.74], [-3.31, 6.62, 7.65], [-3.32, 8.28, 9.59], [-1.66, 6.63, 10.56], [-3.32, 6.64, 12.43], [-1.66, 8.29, 13.38], [-1.66, 6.63, 15.27], [-3.33, 8.3, 16.21], [-1.65, 8.23, 18.09], [-0.09, 10.0, 19.01], [-4.97, 8.28, 6.74], [0.01, 13.26, 7.65], [0.0, 1.65, 9.59], [-4.98, 6.63, 10.56], [0.0, 0.0, 12.43], [-4.98, 8.29, 13.38], [-4.98, 6.65, 15.27], [0.01, 1.66, 16.23], [1.67, 1.73, 18.15], [-3.23, 9.96, 19.0], [1.66, 4.96, 6.74], [0.01, 3.3, 7.65], [0.0, 4.97, 9.59], [1.66, 3.31, 10.56], [0.0, 3.32, 12.43], [1.66, 4.98, 13.38], [1.65, 3.32, 15.26], [-0.0, 4.98, 16.21], [1.68, 4.95, 18.12], [3.36, 6.6, 19.0], [1.66, 8.28, 6.74], [0.01, 6.62, 7.65], [0.0, 8.28, 9.59], [1.66, 6.63, 10.56], [0.0, 6.64, 12.43], [1.66, 8.29, 13.38], [1.66, 6.64, 15.26], [0.01, 8.29, 16.2], [1.66, 8.28, 18.11], [3.29, 9.9, 19.02], [1.66, 11.6, 6.74], [0.01, 9.94, 7.65], [0.0, 11.6, 9.59], [1.66, 9.94, 10.56], [0.0, 9.95, 12.43], [-4.98, 4.98, 13.38], [1.67, 9.95, 15.26], [0.02, 11.61, 16.19], [1.65, 11.61, 18.13], [-3.33, 6.61, 19.07], [-1.66, 11.6, 6.74], [-3.31, 9.94, 7.65], [3.32, 4.97, 9.59], [-1.66, 9.94, 10.56], [-3.32, 9.95, 12.43], [4.98, 4.98, 13.38], [-1.66, 9.95, 15.26], [3.31, 4.98, 16.18], [4.99, 5.04, 18.03], [0.03, 0.06, 19.06], [4.98, 8.28, 6.74], [3.32, 6.62, 7.65], [3.32, 8.28, 9.59], [4.98, 6.63, 10.56], [3.32, 6.64, 12.43], [-1.66, 1.66, 13.38], [4.98, 6.65, 15.26], [3.33, 8.29, 16.21], [4.99, 8.3, 18.16], [-0.08, 3.41, 18.99], [-2.37, 6.19, 31.44], [-1.86, 8.23, 31.76], [-1.17, 3.57, 31.41], [-4.45, 6.88, 29.69], [-2.48, 6.21, 29.43], [-3.17, 4.24, 29.56], [-3.78, 8.87, 27.41], [-4.46, 6.88, 27.58], [-2.47, 6.22, 27.32], [-1.81, 8.2, 25.59], [-3.79, 8.87, 25.31], [-0.5, 5.54, 25.44], [-2.47, 6.22, 23.32], [-1.8, 8.2, 23.43], [-1.14, 3.54, 23.17], [-4.49, 6.86, 21.51], [-2.41, 6.3, 21.05], [-3.03, 4.38, 21.39], [1.61, 4.87, 31.44], [2.12, 6.9, 31.76], [-3.83, 8.88, 31.41], [-0.47, 5.56, 29.69], [1.5, 4.89, 29.43], [0.81, 2.91, 29.56], [0.2, 7.54, 27.41], [-0.48, 5.55, 27.58], [1.52, 4.89, 27.32], [2.18, 6.89, 25.62], [0.18, 7.56, 25.31], [3.51, 4.24, 25.44], [1.49, 4.91, 23.55], [2.18, 6.91, 23.56], [-3.8, 8.86, 23.2], [-0.39, 5.56, 21.47], [1.53, 4.88, 21.5], [0.85, 2.88, 21.43], [2.94, 8.85, 31.44], [-3.19, 4.25, 31.76], [4.14, 6.23, 31.41], [0.85, 9.54, 29.69], [2.82, 8.87, 29.43], [2.14, 6.89, 29.56], [1.53, 11.52, 27.41], [0.85, 9.53, 27.58], [2.84, 8.87, 27.32], [-3.14, 4.21, 25.59], [1.51, 11.52, 25.3], [4.83, 8.21, 25.42], [2.91, 8.83, 23.3], [-3.13, 4.21, 23.5], [4.17, 6.23, 23.19], [0.89, 9.55, 21.49], [2.79, 8.96, 21.13], [2.18, 6.9, 21.44], [0.29, 0.88, 31.44], [0.79, 2.92, 31.76], [1.48, 11.53, 31.41], [4.84, 8.21, 29.69], [0.17, 0.91, 29.43], [-0.52, 12.2, 29.56], [-1.12, 3.56, 27.41], [4.83, 8.2, 27.58], [0.19, 0.91, 27.32], [0.85, 2.9, 25.62], [-1.15, 3.56, 25.3], [-4.47, 6.87, 25.42], [0.14, 0.96, 23.33], [0.85, 2.9, 23.57], [1.52, 11.52, 23.15], [4.83, 8.21, 20.98], [0.2, 0.77, 21.17], [-0.6, 11.95, 21.33], [-1.04, 10.17, 31.44], [-0.53, 12.21, 31.76], [0.16, 7.55, 31.41], [3.51, 4.23, 29.69], [-1.16, 10.2, 29.43], [-1.85, 8.22, 29.56], [4.18, 6.21, 27.41], [3.5, 4.22, 27.58], [-1.14, 10.2, 27.32], [-0.46, 12.22, 25.57], [4.18, 6.23, 25.31], [0.84, 9.55, 25.44], [-1.12, 10.18, 23.4], [-0.47, 12.2, 23.44], [0.18, 7.56, 23.19], [3.47, 4.29, 21.52], [-1.58, 10.2, 20.48], [-1.77, 8.29, 21.32]], "largest_force_eV_per_A": 0.068}, "notes_on_the_results": {"warnings": ["TaP has few states at its Fermi level, which its faces, strain or doping can therefore move, and it's calculated without spin–orbit coupling.", "The crystals have begun to react or mix, and the values include that. These atoms have lost at least half of their shortest bonds to their own crystal, and are bonded to the other: 1 Mo of Mo₂N (from N to Ta).", "Alone, the slab of TaP has rearranged, moving an atom of Ta by 2.0 Å. Its bare levels are that slab's, and the work is measured against it.", "The new slab is one more start, and not a search of the face's reconstructions, and the second joined cell is one more placing. A lower joined cell would have a higher work, and could have another line-up and dipole. The comparison with measurements had each search's own bare slabs and joined cell, so it doesn't test a work that is found this way.", "The two joined cells are within 0.15 J/m² of each other, so either may form."], "why_null": "Values of shortest_distance_across_A and bonding that aren't known to be sound are left out."}, "run_times": ["structure search with the learned potential PET-MAD and D3 (170 atoms): 197 s on 16 vCPUs (Intel Xeon).", "r²SCAN+rVV10 relaxation of a slab in our DFT code, 3 runs (80 to 170 atoms): 147 to 609 s each on 16 vCPUs (Intel Xeon).", "r²SCAN+rVV10 single point of a slab in our DFT code (170 atoms): 419 s on 60 vCPUs (AMD EPYC).", "r²SCAN+rVV10 single point of a slab in our DFT code, 2 runs (80 to 90 atoms): 174 to 296 s each on 16 vCPUs (Intel Xeon).", "r²SCAN+rVV10 single point of a slab in our DFT code, 2 runs (170 atoms): 405 to 522 s each on 60 vCPUs (AMD EPYC).", "r²SCAN+rVV10 single point of a slab in our DFT code, 2 runs (80 atoms): 169 to 268 s each on 16 vCPUs (AMD EPYC, Intel Xeon).", "r²SCAN+rVV10 single point of a slab in our DFT code (90 atoms): 141 s on 32 vCPUs (Intel Xeon).", "r²SCAN+rVV10 relaxation of a slab in our DFT code (80 atoms): 212 s on 8 vCPUs (AMD EPYC).", "search of a film's placings with the learned potential PET-MAD and D3 (170 atoms): 74 s on 16 vCPUs (AMD EPYC).", "r²SCAN+rVV10 relaxation of a slab in our DFT code (170 atoms): 3,266 s on 16 vCPUs (Intel Xeon)."]}